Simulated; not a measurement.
{"formula": "MgCr6P4", "space_group": "P-6m2", "property": "relaxed structure and formation energy", "method": {"name": "r²SCAN", "program": "dft", "known_error": "On magnetic metals in our tests, it missed measured formation enthalpies by 0.08 eV per atom and volumes by 2% on average. Its competing phases and elements may have used any of our builds. Put on one zero, their energies agreed within 0.13 meV per atom in nine of ten, but about one magnetic run in fifty ended in another state."}, "notes": ["A learned potential took the relaxation's first steps, and DFT finished it. No distortion of lower symmetry was looked for, except any that an order of spins or orbitals brings, so the crystal may be unstable against one.", "The hull is built from a list of measured and predicted phases of these elements, in the same method. Most of those were relaxed by a learned potential and then loosely by DFT, which in a few left the potential's cell as it was.", "In our tests the cohesive energies of 22 transition metals missed by 0.4 eV per atom on average, and a compound carries its elements' errors in proportion.", "The states at the Fermi level are averaged over about 0.1 eV.", "A label such as Cr1 counts that element's sites, in the structure's order.", "Our list of phases has no other structure of this formula, so none was compared.", "r²SCAN puts the magnetic metals Cr, Fe and Co too low in energy beside many of their compounds, so one that has been made can seem unstable, most of all where that element is among its competing phases. In our tests, the formation energies of CoSb, Co₂P, Zr₂Co, HfCo₂, FeGe, FeSi and Cr₃Si lay about 0.1 to 0.2 eV per atom above measured ones, but those of Pt's alloys with Cr or Fe (CrPt₃, FePt, FePt₃ and Fe₃Pt) lay about as far below.", "r²SCAN can give a metal moments that are too large, or that the real one lacks, and can choose the wrong order.", "r²SCAN's large moments on Cr made several metals' volumes over 5% too large in our tests."], "caution": "Some of these results are doubtful; see the notes after them.", "values": {"formation_energy_eV_per_atom": -0.475, "energy_above_hull_meV_per_atom": 14, "cohesive_energy_eV_per_atom": 3.76, "band_gap_eV": 0.0, "states_at_fermi_level_per_eV_per_atom": 0.49, "unenhanced_sommerfeld_coefficient_mJ_per_K2_per_mol_of_atoms": 1.16, "density_g_per_cm3": 5.01, "volume_Å3_per_atom": 13.87, "magnetic_order": "antiferromagnetic", "kind_of_order_is_decided_in_this_method": true, "net_moment_μB_per_formula_unit": 0.0, "dimensions_of_bonding": 3, "is_polar": false, "nearest_neighbours_Å": {"Cr–P": 2.35, "Mg–P": 2.78}, "neighbours": {"Mg": "6 P at 2.78 Å [MgP₆ trigonal prism]", "Cr1": "5 P (4 at 2.50 and 1 at 2.54 Å) and 6 Cr (2 at 2.70 and 4 at 2.82 Å)", "Cr2": "4 P (2 at 2.35 and 2 at 2.36 Å) and 6 Cr (2 at 2.73 and 4 at 2.82 Å) [CrP₄ tetrahedron, angles 96 to 114°]", "P1": "9 Cr (6 at 2.35 and 3 at 2.54 Å)", "P2": "6 Cr (2 at 2.36 and 4 at 2.50 Å) and 2 Mg at 2.78 Å"}, "shortest_distances_of_other_pairs_Å": {"Mg–Cr": 3.07, "Mg–Mg": 3.5}, "lowest_mixture_of_other_formulas": [{"formula": "Cr2P", "space_group": "P-62m", "share_of_atoms": 0.636, "formation_energy_eV_per_atom": -0.406, "structure_is_from": "the Materials Project"}, {"formula": "Cr4P3", "space_group": "C2/m", "share_of_atoms": 0.212, "formation_energy_eV_per_atom": -0.501, "structure_is_by_analogy": true}, {"formula": "Mg3P2", "space_group": "Ia-3", "share_of_atoms": 0.151, "formation_energy_eV_per_atom": -0.824, "structure_is_from": "the Materials Project"}], "energy_above_that_mixture_meV_per_atom": 14}, "structure": {"cell": {"a": 7.097, "c": 3.498}, "sites": [["Mg", "1a", 0, 0, 0], ["Cr", "3j", 0.5397, 0.4603, 0], ["Cr", "3k", 0.2052, 0.7948, 0.5], ["P", "1c", "1/3", "2/3", 0], ["P", "3k", 0.8244, 0.1756, 0.5]], "relaxed_in": "r²SCAN", "before_relaxation": {"source": "a calculated one from the Open Quantum Materials Database", "space_group": "P-6m2", "cell": {"a": 7.137, "c": 3.102}, "sites": [["Mg", "1a", 0, 0, 0], ["Cr", "3j", 0.5392, 0.4608, 0], ["Cr", "3k", 0.1995, 0.8005, 0.5], ["P", "1c", "1/3", "2/3", 0], ["P", "3k", 0.8211, 0.1789, 0.5]]}}, "notes_on_the_results": {"notes": ["Through its 6 P, Mg shares faces with 2 Mg, edges with 12 Cr, and corners with 12 Cr. Through its 5 P, Cr1 shares edges with 2 Mg and 8 Cr, and corners with 4 Mg and 12 Cr (Cr–P–Cr 120 to 133°). Through its 4 P, Cr2 shares edges with 2 Mg and 6 Cr, and corners with 14 Cr (Cr–P–Cr 96 to 141°).", "The formation energy is relative to hcp Mg, antiferromagnetic bcc Cr and black P (measured enthalpies usually start from red P or else from white P, which lies higher).", "A non-collinear magnetic order, of which none was calculated, is likely to be lower.", "In its magnetic order, a distortion strains the crystal by up to 0.5% and shifts atoms by up to 0.08 Å, which is averaged out in the structure that is given."]}, "run_times": {"relaxation_and_ground_state": ["The learned potential PET-OMat, first guess at the structure, which DFT may not use (11 atoms): 9 s on 4 vCPUs (AMD EPYC).", "r²SCAN single point, 16 runs (11 atoms): from 12 s (432 k-points, light settings) to 33 s (432 k-points, spin-polarised, light settings) on 4 vCPUs (AMD EPYC), summing to 5.9 min.", "r²SCAN single point, 28 runs (spin-polarised): from 7 s (11 atoms, 396 k-points, light settings) to 78 s (22 atoms, 216 k-points, light settings) on 16 vCPUs, summing to 9.2 min.", "r²SCAN relaxation, 10 runs (spin-polarised): from 14 s (11 atoms, 297 k-points, 4 steps) to 1.9 min (22 atoms, 128 k-points, 10 steps) on 16 vCPUs (AMD EPYC), summing to 5.8 min.", "r²SCAN single point with band energies (22 atoms, 300 k-points, bands at 150 k-points, spin-polarised): 57 s on 16 vCPUs (AMD EPYC).", "Together these used 4.7 vCPU-hours."]}}